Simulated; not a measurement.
{"formula": "LaAu", "space_group": "Pnma", "property": "relaxed structure and ground state", "method": {"name": "rev-vdW-DF2", "program": "VASP 6.6.1", "in_general": "The crystal is relaxed with density functional theory in VASP, a plane-wave PAW code, using rev-vdW-DF2, a nonlocal van der Waals functional, with spin. DFT starts from a learned potential's guess (PET-MAD or PET-OMat) where that lies near the starting structure, and from the starting structure too where the guess goes far. A few collinear magnetic orders are tried wherever a moment survives, and the relaxation keeps the starting symmetry unless such an order lowers it. All this is at 0 K, for perfectly ordered crystals, without zero-point energy, spin–orbit coupling or a Hubbard U. VASP gives the energies, forces and stresses, and our own optimiser moves the atoms and the cell, with the stress corrected for the finite cutoff."}, "structure": {"cell": {"a": 7.543, "b": 4.859, "c": 5.928}, "sites": [["La", "4c", 0.186, 0.25, 0.1443], ["Au", "4c", 0.0415, 0.25, 0.6522]], "relaxed_in": "rev-vdW-DF2", "starting_structure": "a calculated one from the Materials Project", "before_relaxation": {"space_group": "Pnma", "cell": {"a": 7.651, "b": 4.894, "c": 5.885}, "sites": [["La", "4c", 0.1878, 0.25, 0.147], ["Au", "4c", 0.0399, 0.25, 0.6513]]}}, "values": {"volume_Å3_per_atom": 27.16, "density_g_per_cm3": 10.27, "formation_energy_eV_per_atom": -0.846, "band_gap_eV": 0.0, "magnetic_order": "none"}, "notes_on_the_results": {"notes": ["Relaxed LaAu: space group Pnma, 8 atoms in the primitive cell, 27.16 Å³ per atom, 10.27 g/cm³", "Neighbours: La has 7 Au at 3.11 to 3.21 Å and 8 La (4 at 3.95, 2 at 3.97 and 2 at 4.09 Å). Au has 2 Au at 3.09 Å and 7 La at 3.11 to 3.21 Å.", "Formation energy: −0.846 eV per atom, from double hcp La (space group P6_3/mmc) and fcc Au (space group Fm-3m).", "Magnetism: no moments. No lower state came from starting with parallel spins.", "Band gap (rev-vdW-DF2): none, so it is a metal. The density of states at the Fermi level, averaged over about 0.1 eV, is 0.82 per eV per atom."]}, "run_times": {"this_calculation": ["VASP, rev-vdW-DF2 single point, 4 runs (8 atoms): from 58 s (24 k-points, spin-polarised, light settings) to 2.9 min (240 k-points) on 16 vCPUs, summing to 7.2 min.", "The learned potential PET-OMat, finite-difference Hessian to precondition DFT's relaxation (8 atoms): 8 s on 4 vCPUs (Intel Xeon).", "VASP, rev-vdW-DF2 relaxation (8 atoms, 90 k-points, 4 steps): 6.2 min on 16 vCPUs (Intel Xeon).", "VASP, rev-vdW-DF2 single point with band energies (8 atoms, 200 k-points, bands at 116 k-points): 9.8 min on 16 vCPUs (Intel Xeon).", "Together these used 6.2 vCPU-hours."]}}